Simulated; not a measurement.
{"formula": "Ag2CdSiO4", "space_group": "I-4", "property": "orbital make-up of the electronic states", "method": {"name": "r²SCAN, with Löwdin's projections of the states", "program": "our DFT code", "known_error": "In our tests on 61 crystals, our DFT code and VASP agreed within 0.05 eV on a centre and 1 point on a share nine times in ten, but another choice of orbitals often changes a share by 10 to 60% of itself, and typically moves a centre by 0.1 eV, or by 0.3 for an early metal's d and 0.7 for a metal's p."}, "notes": ["Our DFT code projects the states on free atoms' orbitals, made orthogonal by Löwdin's method, and our own script averages over energy, so counts and shares are approximate.", "A shell's centre is the mean energy of the middle 80% of its filled states, over all its element's atoms, and its marks are the means around their 10% and 90% points. Its count includes its share of the bonds, so a formally empty shell has one too.", "What a shell has below the lowest energy that is counted, as in the 2s bands of N, O and F, is left out, so its count can be short.", "In our tests against measurement (in arXiv:1505.05245 and arXiv:2007.11150), r²SCAN put the d states of Zn and Cd 1.6 to 3.2 eV too high.", "Energies are from the valence-band top, and states are counted down to −12 eV, or −17 for Cd 4d. A shell may have gaps between its marks, so its centre is a mean and needn't be a level. Weight in a distant band can pull a mark far out, and the centre too.", "The shares of the highest filled and the lowest empty state are means over any states that are degenerate with them. Those within 0.3 eV can differ, since a flatter band nearby can outweigh that state.", "The remaining notes are on the crystal's structure and ground state.", "r²SCAN puts Cu's and Ag's filled d levels too high, so such a compound's gap is typically 0.8 to 1.5 eV too narrow, and can close."], "caution": "Some of these results are doubtful; see the notes after them.", "values": {"filled_shells": {"Ag 4d": {"electrons_per_atom": 9.9, "centre_eV": -2.52, "lower_mark_eV": -4.1, "upper_mark_eV": -1.2}, "Cd 4d": {"electrons_per_atom": 9.9, "centre_eV": -7.83, "lower_mark_eV": -8.2, "upper_mark_eV": -5.8}, "Si 3p": {"electrons_per_atom": 0.9, "centre_eV": -5.06, "lower_mark_eV": -7.0, "upper_mark_eV": -2.3}, "O 2p": {"electrons_per_atom": 5.2, "centre_eV": -3.75, "lower_mark_eV": -6.6, "upper_mark_eV": -1.2}}, "shares_within_0.3_eV_of_the_valence_band_top_percent": {"O 2p": 52, "Ag 4d": 43, "Cd 4d": 2, "the rest": 3}, "shares_within_0.3_eV_of_the_conduction_band_bottom_percent": {"O 2p": 10, "Ag 4d": 9, "Cd 4d": 1, "the rest": 80}, "shares_of_the_highest_filled_state_percent": {"O 2p": 56, "Ag 4d": 39, "Cd 4d": 3, "the rest": 2}, "shares_of_the_lowest_empty_state_percent": {"Ag 4d": 11, "O 2p": 5, "Cd 4d": 1, "the rest": 83}}, "structure": {"cell": {"a": 5.837, "c": 6.243}, "sites": [["Ag", "2a", 0, 0, 0], ["Ag", "2c", 0, 0.5, 0.25], ["Cd", "2b", 0, 0, 0.5], ["Si", "2d", 0, 0.5, 0.75], ["O", "8g", 0.1512, 0.3277, 0.5978]], "relaxed_in": "r²SCAN", "starting_structure": "a calculated one from the Alexandria database"}, "ground_state": {"method": "r²SCAN", "program": "our DFT code", "energy_above_hull_meV_per_atom": 73, "magnetic_order": "none"}, "notes_on_the_results": {"notes": ["The rest of the states lies in shells that aren't named, such as most elements' outer s, or in no orbital, as between the atoms. At the conduction-band bottom it is so large that the named shells are a poor description. Most metals' empty p shells aren't projected on, so their neighbours' counts and shares take in part of that weight."]}, "run_times": {"this_property": ["Our DFT code, r²SCAN single point with density of states (8 atoms, 7×7×7 k-mesh, 14×14×14 k-mesh for the density of states): 18 s on 16 vCPUs (AMD EPYC)."]}}